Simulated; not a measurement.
{"formula": "CaYbH2Cl2", "space_group": "P4mm", "property": "orbital make-up of the electronic states", "method": {"name": "r²SCAN, with Löwdin's projections of the states", "program": "our DFT code", "known_error": "In our tests on 61 crystals, our DFT code and VASP agreed within 0.05 eV on a centre and 1 point on a share nine times in ten, but another choice of orbitals often changes a share by 10 to 60% of itself, and typically moves a centre by 0.1 eV, or by 0.3 for an early metal's d and 0.7 for a metal's p."}, "notes": ["Our DFT code projects the states on free atoms' orbitals, made orthogonal by Löwdin's method, and our own script averages over energy, so counts and shares are approximate.", "A shell's centre is the mean energy of the middle 80% of its filled states, over all its element's atoms, and its marks are the means around their 10% and 90% points. Its count includes its share of the bonds, so a formally empty shell has one too.", "Energies are from the valence-band top, and states are counted down to −12 eV, or −17 for Yb 5d and Cl 3p. A shell may have gaps between its marks, so its centre is a mean and needn't be a level. Weight in a distant band can pull a mark far out, and the centre too.", "The shares of the highest filled and the lowest empty state are means over any states that are degenerate with them. Those within 0.3 eV can differ, since a flatter band nearby can outweigh that state.", "The rest of the states lies in shells that aren't named, such as most elements' outer s, or in no orbital, as between the atoms. Most metals' empty p shells aren't projected on, so their neighbours' counts and shares take in part of that weight.", "The empty d shell of Ca is projected on for the shares, and not for the counts.", "The d shells of Ca and Yb are wide enough to take in part of the neighbours' states, so their weight in the filled states can be too high.", "These states are calculated without spin–orbit coupling, which would split Yb 4f, and could mix or swap the make-up of the band edges.", "The remaining notes are on the crystal's structure and ground state.", "r²SCAN binds trivalent Yb too weakly, by about 0.6 eV for each Yb atom beyond its usual error, and divalent YbCl₂ by 0.4, in our tests against measurement.", "r²SCAN puts ytterbium's filled 4f states too high, so the real gap may be much wider than r²SCAN's.", "The ground state's two gaps alone don't show whether spin–orbit coupling has inverted the bands.", "With spin–orbit coupling a gap in r²SCAN is usually too narrow, unless the bands are inverted, so it needn't be nearer the real one than the gap without."], "values": {"filled_shells": {"Yb 5d": {"electrons_per_atom": 1.3, "centre_eV": -5.6, "lower_mark_eV": -7.7, "upper_mark_eV": -3.4}, "Yb 4f": {"electrons_per_atom": 13.9, "centre_eV": -0.06, "lower_mark_eV": -0.1, "upper_mark_eV": 0.0}, "H 1s": {"electrons_per_atom": 1.4, "centre_eV": -4.84, "lower_mark_eV": -7.1, "upper_mark_eV": -4.1}, "Cl 3p": {"electrons_per_atom": 5.5, "centre_eV": -6.43, "lower_mark_eV": -7.7, "upper_mark_eV": -5.2}}, "shares_within_0.3_eV_of_the_valence_band_top_percent": {"Yb 4f": 99}, "shares_within_0.3_eV_of_the_conduction_band_bottom_percent": {"Ca 3d": 53, "Yb 5d": 35, "Yb 4f": 5, "Cl 3p": 1, "the rest": 7}, "shares_of_the_highest_filled_state_percent": {"Yb 4f": 98, "Cl 3p": 1, "Ca 3d": 1}, "shares_of_the_lowest_empty_state_percent": {"Ca 3d": 52, "Yb 5d": 33, "Yb 4f": 8, "the rest": 7}}, "structure": {"cell": {"a": 3.781, "c": 6.89}, "sites": [["Ca", "1a", 0, 0, 0], ["Yb", "1b", 0.5, 0.5, 0.3836], ["H", "2c", 0.5, 0, 0.1946], ["Cl", "1a", 0, 0, 0.5381], ["Cl", "1b", 0.5, 0.5, 0.8422]], "relaxed_in": "r²SCAN", "starting_structure": "a calculated one from the Open Quantum Materials Database"}, "ground_state": {"method": "r²SCAN", "program": "our DFT code", "energy_above_hull_meV_per_atom": 4, "magnetic_order": "none"}, "run_times": {"this_property": ["Our DFT code, r²SCAN single point with density of states, 2 runs (6 atoms, 320 k-points, 1,800-point k-mesh for the density of states): 26 to 44 s each on 4 vCPUs (Intel Xeon).", "Of these, the runs added for the analysis of the shells (methods run: r²SCAN) used 1.7 vCPU-minutes.", "Of these, the runs added for the analysis of the band edges (methods run: r²SCAN) used 2.9 vCPU-minutes.", "A calculation may also rest on runs that weren't added for it."]}}